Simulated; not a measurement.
{"formula": "BaO", "space_group": "Fm-3m", "property": "an error bar on a formation energy", "method": {"name": "BEEF-vdW's ensemble, starting from the crystal as relaxed in r²SCAN", "program": "VASP 6.6.1", "settings": {"compare": "elements"}, "run_in": "BEEF-vdW", "as_run": ["Energies in BEEF-vdW, by VASP. Each spread is one standard deviation over its ensemble of functionals, with the structures and densities held.", "The crystal was relaxed again in BEEF-vdW, and its volume grew by 3.2%."], "by_quantity": ["formation energy: BEEF-vdW, with its ensemble's spread"], "in_general": "The crystal, its elements and competing phases are relaxed in BEEF-vdW, a trained functional with an ensemble of variants (Wellendorff et al., 2012). Of our 124 nonmagnetic compounds, 65% had a measured enthalpy within one spread. BEEF-vdW's formation enthalpies were 0.18 eV per atom too shallow for insulators, 0.12 for carbides, nitrides and borides, and about right for intermetallics. The spread misses errors that all variants share, as in NiO. VASP gives the energies, their parts, forces and stresses, and ASE makes the ensemble's members from the parts. Our own scripts step the structures to their minima, take differences between phases, and work out the members' spread and shares."}, "notes": ["Energies in BEEF-vdW, by VASP. Each spread is one standard deviation over its ensemble of functionals, with the structures and densities held.", "It wasn't set against any competing phase."], "structure": {"cell": {"a": 5.544}, "sites": [["Ba", "4a", 0, 0, 0], ["O", "4b", 0.5, 0.5, 0.5]], "relaxed_in": "r²SCAN", "starting_structure": "a measured one from the Crystallography Open Database"}, "values": {"formation_energy_in_BEEF-vdW_in_eV_per_atom": -2.63, "spread_of_the_formation_energy_over_BEEF-vdW's_ensemble_in_eV_per_atom": 0.32}, "notes_on_the_results": {"notes": ["The crystal was relaxed again in BEEF-vdW, and its volume grew by 3.2%.", "Formation energy: −2.630 eV per atom, with a spread of 0.320, from bcc Ba (space group Im-3m) and O₂ molecules."], "on_the_method": {"uncertainty_of_the_calculation": {"formation energy": "0.32 eV per atom"}}}, "run_times": {"this_calculation": ["VASP, BEEF-vdW single point, 2 runs (2 atoms): 8 s (5×5×5 k-mesh, light settings) and 16 s (432 k-points) on 16 vCPUs (AMD EPYC).", "The learned potential PET-OMat, finite-difference Hessian to precondition DFT's relaxation (2 atoms): 9 s on 4 vCPUs (AMD EPYC).", "VASP, BEEF-vdW relaxation (2 atoms, 5×5×5 k-mesh, 3 steps): 41 s on 16 vCPUs (AMD EPYC).", "VASP, BEEF-vdW single point with its error ensemble, 3 runs: from 15 s (1 atom, 12×12×12 k-mesh) to 4.4 min (2 atoms, 1 k-point, spin-polarised) on 16 vCPUs (AMD EPYC), summing to 5.0 min.", "Together these used 98 vCPU-minutes."]}}